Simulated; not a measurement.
{"material": "amorphous SiO₂/largely crystalline HfO₂ with an oxide layer of 75% Sn and 25% Nb", "family": "dipole layers between amorphous silica and largely crystalline hafnia", "design": {"dopant": "Sn", "codopant": "Nb", "share": 25}, "added_cations_1e14_per_cm2": {"Nb": 1.81, "Sn": 5.44}, "method": "Learned potentials made this structure. NEP89 quenched the two films, and PET-MAD relaxed them, and then, with every mass set to 25 u, melted the middle of the stack at 5000 K, held it at 3200 K for 4.5 ps, cooled it to 1400 K in 9 ps and then to 100 K, and relaxed it. r²SCAN at 500 eV (PAW, Γ point, dipole correction) then relaxed it for up to 12 steps, towards 0.12 eV/Å. Atoms tagged 0 stayed where the potentials put them, and those tagged 2 moved as one body. The undoped stacks' and crystalline oxides' values were calculated beforehand in the DFT code, with the same PAW files. A threshold shift is the vacuum step of a blank, which is the same stack with a layer of HfO₂, less this stack's.", "check_against_measurements": "This method missed its check: for six elements, differences between mean shifts were 0.32 V off, where 0.25 was allowed and predicting no change gives 0.44. That supports a large change's direction, and not its size. The other quantities are unchecked. No measured shift was compared for Nb. No measured shift was compared for Sn.", "limits": "There is no silicon channel, gate metal or fixed charge, and the layer was put at the interface by hand. The potentials have no explicit long-range electrostatics. PET-MAD's energies favour large dipoles more than r²SCAN's do, so it probably exaggerates differences between layers. The slab's free faces can set its gap. The melt's height is fixed by an assumed volume for each oxide, which the added thickness mostly repeats.", "note": "This is one small glass. Its step scatters from glass to glass by 0.6 to 1.2 V, depending on the layer, so only the mean of many is a prediction. A state's shares are as the DFT code divides it among the atoms, and another division would give other shares.", "zero_of_the_shifts": "The blank only adds HfO₂ to HfO₂, which should shift nothing, yet its vacuum step lies 0.26 ± 0.05 V from that of the stack with no layer, for an unknown cause. So the zero of these shifts is unsure by about that much, and those from the blank were mostly more negative than the measured ones. This layer's mean shift is negative from the blank and positive from the stack with no layer, so the calculation doesn't show which way it moves a threshold.", "threshold_shift_of_all_cells_V": {"mean": -0.129, "standard_error": 0.076, "cells": 112, "mean_from_the_stack_with_no_layer": 0.129}, "left_out_of_the_mean_because": "the gap was under 0.2 eV", "r2SCAN": {"vacuum_step_hafnia_less_silica_eV": -1.995, "slab_gap_eV": 0.047, "highest_filled_state_shares": {"O": 0.45, "Si": 0.01, "Hf": 0.01, "Sn": 0.52, "Nb": 0.02}, "lowest_empty_state_shares": {"O": 0.93, "Si": 0.0, "Hf": 0.06, "Sn": 0.01, "Nb": 0.0}, "threshold_shift_V": 0.969, "largest_force_left_eV_per_angstrom": 1.457, "dopants": {"Nb": {"effective_coordination_number": 5.15, "oxygen_bond_angstrom": 1.958, "share_of_its_oxygens_on_Si": 0.17, "share_of_its_oxygens_on_Hf": 0.5}, "Sn": {"effective_coordination_number": 4.53, "oxygen_bond_angstrom": 2.025, "share_of_its_oxygens_on_Si": 0.28, "share_of_its_oxygens_on_Hf": 0.6}}, "Si_O_Si_bridges": 41, "oxygens_on_one_Si": 14, "O_O_bonds": 0}, "structure_from_the_learned_potentials": {"cell_angstrom": [10.5, 10.5, 30.0], "elements": "O Si O Si O O O O O O Si O Si O O O O Si O Si O O O Si O O Si O O O O Si Si Si O O Si O Si O O O O O O O Si Si Si O Si O Si Si O Si O O O O Si O Si Si O O O O O O Si O O Hf O O O O O O O Hf O O Hf O O Hf Hf Hf Hf O O O O O Hf O O O O O Hf O Hf Hf Hf O Hf O Hf Hf O O O Hf O Hf Hf O O O O Hf O O O O O O Hf O O Hf O O Hf O O Hf Hf O O O O Sn O O O O Sn Nb O Sn O Nb O O O O Sn O O Sn O O O O Sn", "tags": "1000110001011011010110111001100111110001110011100010011110000100000001001121121222111222111222112121122121211221121121122122122221122211211222111111111111111111111111111", "positions_angstrom": [[1.488, 3.701, 9.973], [8.499, 0.38, 6.709], [6.005, 5.307, 8.302], [9.253, 5.872, 7.244], [6.536, 2.059, 12.392], [6.464, 7.059, 11.419], [2.183, 1.842, 8.49], [8.112, 10.235, 8.152], [0.698, 2.908, 6.57], [6.304, 9.167, 9.898], [9.8, 2.844, 7.417], [9.114, 5.786, 11.084], [1.018, 2.184, 9.561], [5.594, 0.103, 7.683], [0.367, 4.952, 13.698], [9.886, 10.466, 12.54], [1.512, 9.627, 8.159], [7.175, 8.494, 11.117], [10.091, 1.973, 8.753], [9.489, 7.022, 10.105], [4.259, 4.038, 9.839], [7.318, 10.379, 5.697], [6.83, 1.109, 9.913], [2.889, 4.215, 10.643], [7.51, 9.303, 12.506], [7.854, 5.862, 6.412], [1.434, 7.113, 6.395], [2.088, 3.41, 15.421], [2.853, 8.299, 10.112], [1.994, 0.681, 6.13], [9.397, 4.352, 7.783], [2.039, 7.254, 11.06], [10.227, 1.436, 12.042], [9.32, 4.617, 17.758], [7.46, 6.55, 13.768], [4.835, 7.267, 13.316], [5.011, 2.874, 6.494], [5.503, 6.865, 6.194], [4.252, 7.87, 6.202], [8.655, 8.333, 10.483], [2.267, 7.594, 12.619], [0.888, 1.307, 10.893], [9.069, 6.907, 8.508], [4.816, 9.271, 5.486], [0.547, 7.318, 10.467], [2.665, 5.777, 10.922], [7.324, 2.2, 10.99], [2.5, 8.381, 8.55], [2.096, 2.129, 6.886], [8.59, 2.023, 6.687], [3.313, 7.17, 13.82], [5.71, 4.23, 5.913], [5.738, 3.947, 9.178], [6.127, 6.382, 12.892], [8.922, 2.156, 11.352], [8.988, 9.33, 13.318], [5.743, 4.803, 12.937], [1.685, 7.072, 8.015], [0.053, 6.23, 6.276], [9.991, 10.393, 6.403], [1.025, 9.971, 6.629], [3.067, 3.432, 12.061], [6.66, 10.376, 8.865], [6.28, 5.552, 6.701], [3.852, 8.416, 7.669], [5.303, 1.534, 5.612], [3.381, 3.003, 6.46], [5.571, 2.79, 8.039], [1.128, 8.597, 5.8], [8.568, 4.124, 13.8], [5.718, 0.02, 6.06], [2.946, 6.941, 5.709], [1.131, 5.409, 20.853], [9.243, 5.995, 13.05], [6.192, 9.356, 22.694], [8.966, 9.699, 14.859], [4.231, 1.988, 16.955], [6.19, 4.109, 22.695], [4.613, 5.1, 16.801], [7.942, 3.783, 24.506], [7.942, 9.034, 24.507], [4.44, 5.223, 22.989], [8.011, 5.698, 20.913], [9.721, 0.62, 18.758], [9.84, 2.05, 20.133], [9.691, 9.357, 22.691], [0.948, 1.34, 24.454], [7.94, 10.472, 22.981], [9.776, 6.682, 20.316], [2.606, 4.172, 20.009], [6.012, 3.848, 17.443], [9.694, 1.382, 22.5], [4.442, 1.34, 24.453], [2.688, 4.11, 22.696], [8.054, 2.668, 20.794], [2.029, 0.73, 18.565], [4.442, 10.471, 22.982], [4.432, 0.086, 20.834], [0.939, 3.781, 24.514], [7.116, 0.17, 20.437], [7.522, 0.146, 16.983], [6.191, 6.633, 22.504], [2.69, 7.887, 24.085], [2.208, 3.573, 18.066], [2.69, 2.634, 24.081], [2.685, 5.146, 16.806], [9.691, 2.636, 24.082], [3.179, 8.367, 14.897], [2.265, 1.821, 16.941], [0.936, 9.034, 24.508], [0.941, 5.221, 22.988], [0.396, 9.45, 19.297], [0.209, 9.294, 17.174], [2.693, 1.387, 22.493], [5.048, 9.92, 18.053], [2.738, 7.172, 20.309], [4.437, 3.781, 24.509], [6.101, 6.132, 20.325], [2.737, 1.118, 20.367], [9.694, 4.106, 22.695], [7.934, 1.344, 24.451], [0.944, 7.952, 20.706], [0.947, 6.593, 24.458], [0.94, 10.473, 22.98], [6.689, 7.588, 19.192], [2.696, 6.637, 22.501], [2.689, 9.361, 22.699], [9.69, 6.632, 22.504], [7.943, 6.592, 24.459], [1.292, 2.694, 20.509], [6.261, 2.137, 20.348], [6.189, 1.383, 22.495], [4.442, 9.03, 24.507], [6.192, 7.884, 24.086], [0.281, 1.639, 16.145], [6.032, 4.335, 19.433], [9.691, 7.889, 24.083], [4.152, 5.385, 20.93], [4.592, 7.886, 20.556], [6.189, 2.635, 24.079], [7.943, 5.222, 22.986], [4.441, 6.59, 24.463], [2.304, 8.577, 18.712], [4.028, 2.679, 20.27], [6.908, 3.611, 10.232], [5.833, 9.294, 19.795], [8.592, 1.996, 15.047], [7.775, 4.686, 17.284], [0.404, 2.355, 13.239], [6.154, 2.828, 15.621], [3.61, 10.373, 14.109], [5.739, 0.653, 16.842], [10.126, 4.377, 16.329], [2.114, 4.104, 13.591], [5.337, 10.477, 15.175], [9.987, 3.101, 14.927], [9.734, 7.896, 13.132], [9.671, 3.366, 18.709], [9.263, 8.434, 19.671], [0.905, 0.169, 20.888], [6.76, 3.327, 13.877], [2.536, 0.013, 15.944], [2.823, 5.862, 18.795], [9.407, 0.206, 16.533], [6.336, 2.012, 18.368], [3.057, 5.678, 14.39], [1.714, 6.793, 16.466], [9.867, 5.932, 18.492], [2.082, 8.686, 16.704]]}, "structure_after_r2SCAN": {"cell_angstrom": [10.5, 10.5, 30.0], "elements": "O Si O Si O O O O O O Si O Si O O O O Si O Si O O O Si O O Si O O O O Si Si Si O O Si O Si O O O O O O O Si Si Si O Si O Si Si O Si O O O O Si O Si Si O O O O O O Si O O Hf O O O O O O O Hf O O Hf O O Hf Hf Hf Hf O O O O O Hf O O O O O Hf O Hf Hf Hf O Hf O Hf Hf O O O Hf O Hf Hf O O O O Hf O O O O O O Hf O O Hf O O Hf O O Hf Hf O O O O Sn O O O O Sn Nb O Sn O Nb O O O O Sn O O Sn O O O O Sn", "tags": "1000110001011011010110111001100111110001110011100010011110000100000001001121121222111222111222112121122121211221121121122122122221122211211222111111111111111111111111111", "positions_angstrom": [[1.495, 3.711, 9.967], [8.499, 0.38, 6.709], [6.005, 5.307, 8.302], [9.253, 5.872, 7.244], [6.309, 2.101, 12.344], [6.142, 7.187, 11.574], [2.183, 1.842, 8.49], [8.112, 10.235, 8.152], [0.698, 2.908, 6.57], [6.164, 9.14, 9.8], [9.8, 2.844, 7.417], [8.939, 5.842, 11.118], [1.016, 2.197, 9.554], [5.594, 0.103, 7.683], [-0.097, 5.099, 13.704], [9.782, 10.573, 12.612], [1.512, 9.627, 8.159], [6.944, 8.519, 11.079], [10.091, 1.973, 8.753], [9.359, 7.033, 10.109], [4.265, 4.062, 9.916], [7.318, 10.379, 5.697], [6.777, 1.087, 9.927], [2.868, 4.258, 10.678], [7.29, 9.509, 12.321], [7.854, 5.862, 6.412], [1.434, 7.113, 6.395], [1.229, 3.597, 15.344], [2.781, 8.307, 10.126], [1.994, 0.681, 6.13], [9.397, 4.352, 7.783], [1.904, 7.288, 11.035], [10.097, 1.512, 12.001], [8.209, 4.764, 17.487], [7.112, 6.7, 13.908], [4.465, 7.287, 13.579], [5.011, 2.874, 6.494], [5.503, 6.865, 6.194], [4.252, 7.87, 6.202], [8.438, 8.278, 10.501], [2.036, 7.691, 12.591], [0.814, 1.362, 10.92], [9.069, 6.907, 8.508], [4.816, 9.271, 5.486], [0.409, 7.364, 10.469], [2.555, 5.816, 10.946], [7.189, 2.207, 11.004], [2.5, 8.381, 8.55], [2.096, 2.129, 6.886], [8.59, 2.023, 6.687], [2.898, 7.219, 13.904], [5.71, 4.23, 5.913], [5.738, 3.947, 9.178], [5.778, 6.481, 13.043], [8.782, 2.165, 11.342], [8.67, 9.53, 13.234], [5.425, 4.901, 13.014], [1.685, 7.072, 8.015], [0.053, 6.23, 6.276], [9.991, 10.393, 6.403], [1.025, 9.971, 6.629], [2.894, 3.535, 12.161], [6.66, 10.376, 8.865], [6.28, 5.552, 6.701], [3.852, 8.416, 7.669], [5.303, 1.534, 5.612], [3.381, 3.003, 6.46], [5.571, 2.79, 8.039], [1.128, 8.597, 5.8], [8.124, 4.237, 13.584], [5.718, 0.02, 6.06], [2.946, 6.941, 5.709], [-0.18, 5.615, 20.653], [8.849, 6.203, 13.059], [4.911, 9.606, 22.483], [8.279, 10.038, 14.665], [3.282, 2.259, 16.845], [4.908, 4.359, 22.484], [3.51, 5.351, 16.866], [6.661, 4.033, 24.295], [6.661, 9.284, 24.296], [3.159, 5.473, 22.778], [6.763, 5.836, 20.711], [8.523, 0.799, 18.511], [8.631, 2.257, 19.943], [8.41, 9.607, 22.48], [-0.333, 1.591, 24.243], [6.659, 10.722, 22.77], [8.562, 6.663, 20.144], [1.388, 4.392, 19.847], [4.924, 3.998, 17.211], [8.413, 1.632, 22.288], [3.161, 1.591, 24.242], [1.407, 4.36, 22.485], [6.94, 3.048, 20.613], [0.863, 0.885, 18.395], [3.161, 10.721, 22.77], [3.115, 0.148, 20.628], [-0.342, 4.031, 24.303], [6.019, 0.531, 20.386], [6.534, 0.406, 16.632], [4.91, 6.883, 22.293], [1.409, 8.137, 23.874], [1.163, 3.752, 17.923], [1.409, 2.884, 23.87], [1.602, 5.357, 16.647], [8.41, 2.886, 23.871], [2.56, 8.426, 14.956], [1.346, 1.998, 16.838], [-0.344, 9.284, 24.297], [-0.34, 5.472, 22.777], [-0.766, 9.723, 19.013], [-0.851, 9.537, 16.972], [1.412, 1.637, 22.282], [4.125, 10.164, 17.846], [1.559, 7.454, 20.061], [3.156, 4.031, 24.298], [4.917, 6.362, 20.123], [1.52, 1.361, 20.207], [8.413, 4.356, 22.484], [6.653, 1.594, 24.24], [-0.425, 8.12, 20.306], [-0.334, 6.844, 24.246], [-0.341, 10.723, 22.769], [6.082, 8.15, 19.528], [1.414, 6.887, 22.29], [1.408, 9.611, 22.488], [8.41, 6.883, 22.293], [6.662, 6.843, 24.248], [0.065, 2.921, 20.299], [5.17, 2.575, 20.193], [4.908, 1.634, 22.284], [3.161, 9.281, 24.296], [4.911, 8.135, 23.875], [-0.552, 1.904, 16.008], [4.897, 4.589, 19.231], [8.41, 8.139, 23.872], [2.935, 5.69, 20.704], [3.585, 7.976, 19.775], [4.908, 2.886, 23.868], [6.662, 5.473, 22.775], [3.16, 6.84, 24.252], [1.184, 8.842, 18.55], [2.819, 2.903, 20.123], [6.893, 3.625, 10.23], [4.73, 9.726, 19.679], [7.866, 2.33, 14.992], [6.716, 4.781, 16.899], [0.149, 2.542, 13.18], [5.194, 2.931, 15.423], [2.621, 10.326, 13.978], [4.781, 0.923, 16.6], [9.277, 4.675, 16.207], [1.619, 4.149, 13.472], [4.304, 10.736, 14.936], [9.454, 3.428, 14.8], [9.414, 8.089, 13.226], [8.548, 3.513, 18.438], [7.996, 8.588, 19.725], [-0.344, 0.387, 20.648], [6.324, 3.313, 13.891], [1.541, 0.145, 15.756], [1.452, 6.123, 18.648], [8.435, 0.599, 16.293], [5.336, 2.238, 18.238], [2.449, 5.746, 14.405], [0.639, 7.01, 16.197], [8.564, 6.119, 18.27], [1.014, 8.862, 16.507]]}, "run_times": ["melt and quench of 2 cells with the learned potential PET-MAD, 64 runs (169 atoms): 3,264 to 5,570 s each on 4 vCPUs (AMD EPYC, Intel Xeon).", "r²SCAN relaxation, 126 runs (169 atoms): 157 to 1,310 s each on 16 vCPUs (AMD EPYC, Intel Xeon).", "HSE06 single point, 3 runs (169 atoms): 434 to 859 s each on 16 vCPUs (AMD EPYC, Intel Xeon)."]}